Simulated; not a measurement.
{"formula": "AlGeTe", "space_group": "R-3m", "property": "band gap", "method": {"name": "HSE06, without phonons or spin–orbit coupling, but for the values that name the coupling", "program": "dft", "known_error": "In our tests on 150 semiconductors to which it gave 1 to 4 eV, HSE06 missed the measured gap by 0.3 eV on average, and was up to about 1 eV too narrow in ionic ones."}, "notes": ["The change that spin–orbit coupling makes to the gap is from HSE06 made self-consistent with it.", "In our tests on 16 gaps under 4 eV, HSE06 with the coupling was 0.2 eV narrower than measured on average, and it can be 1 eV narrower in an ionic crystal.", "Coordinates of k are in the reciprocal axes of the conventional cell."], "values": {"band_gap_eV": 1.26, "gap_type": "direct", "valence_top_at": "zone-boundary point k = (0, 0, 1.5)", "conduction_bottom_at": "zone-boundary point k = (0, 0, 1.5)", "least_direct_gap_eV": 1.26, "band_gap_with_spin_orbit_eV": 1.19, "least_direct_gap_with_spin_orbit_eV": 1.19}, "structure": {"cell": {"a": 4.055, "c": 35.526}, "sites": [["Al", "6c", 0, 0, 0.2472], ["Ge", "6c", 0, 0, 0.1782], ["Te", "6c", 0, 0, 0.3839]], "relaxed_in": "r²SCAN+rVV10", "starting_structure": "a calculated one, made by putting other elements into a structure from the Materials Project or the Crystallography Open Database and relaxing it with the learned potential PET-OMat"}, "ground_state": {"method": "r²SCAN+rVV10", "program": "dft", "energy_above_hull_meV_per_atom": 0, "band_gap_eV": 0.88, "band_gap_with_spin_orbit_eV": 0.83, "magnetic_order": "none"}, "run_times": {"this_property": ["HSE06 single point with band energies, 2 runs (6 atoms): 8 s (25 k-points, bands at 1 k-point) and 17 s (100 k-points, bands at 2 k-points) on 16 vCPUs (AMD EPYC).", "HSE06+SOC single point with band energies (6 atoms, 25 k-points, bands at 1 k-point): 36 s on 16 vCPUs (AMD EPYC).", "Together these used 16 vCPU-minutes."]}}